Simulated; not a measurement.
{"formula": "Np2VCl8", "space_group": "C2/m", "property": "refractive index and optical absorption", "method": {"name": "r²SCAN+U+rVV10 by independent particles, moved to HSE06's gap, without excitons, local fields, phonons or spin–orbit coupling", "program": "dft", "known_error": "We have no test on magnets, and in our tests on 54 other crystals with direct gaps over 1.2 eV, it missed the refractive index measured below the gap by 3% on average."}, "notes": ["Spin–orbit coupling, which is left out, splits a partly filled f shell, and may change the gap and this spectrum markedly.", "The onsets share the error of HSE06's gap. We have no test on such magnets, and in our tests on four magnetic dioxides of actinides HSE06 missed the measured gap by 0.3 eV on average.", "Coordinates of k are in the reciprocal axes of the conventional cell.", "The remaining notes are on the crystal's structure and ground state.", "A partly filled 5f shell has several states in r²SCAN, and a calculation can end in one that is up to 0.1 eV per atom above the lowest, with another gap and another ranking of the magnetic orders.", "The ground state's moments on neptunium are the spins alone, without the orbital moments that spin–orbit coupling brings. The real moments on neptunium, and their order, may be quite different, or they may vanish.", "r²SCAN puts the filled 5f levels of neptunium too high and the empty ones too low, so the real gap may be much wider than r²SCAN's, as it was by 1.5 to 2 eV in our tests of three dioxides.", "With spin–orbit coupling a gap in r²SCAN+U+rVV10 is usually too narrow, so it needn't be nearer the real one than the gap without.", "r²SCAN+U+rVV10 can choose the wrong magnetic order, or give one to a crystal that really has none."], "caution": "The crystal's structure or ground state is in some doubt; see the notes after the results.", "values": {"refractive_index_at_long_wavelengths": 1.91, "electronic_permittivity": 3.66, "refractive_index_at_589_nm": 1.96, "refractive_index_at_589_nm_by_polarisation": {"at 30° from c": 1.87, "at 35° from a": 1.94, "along b": 2.06}, "birefringence_at_long_wavelengths": 0.149, "birefringence_at_589_nm": 0.191, "abbe_number": 22, "onset_of_direct_absorption_at_1_per_μm_eV": 3.22, "onset_above_band_gap_eV": 0.22, "onset_of_direct_absorption_at_10_per_μm_eV": 3.96, "direct_absorption_at_589_nm_per_μm": 0, "efficiency_of_an_ideal_solar_cell_0.5_μm_thick_by_direct_absorption_percent": 2.4}, "structure": {"cell": {"a": 19.683, "b": 3.904, "c": 7.252, "beta": 94.84}, "sites": [["Np", "4i", 0.3453, 0, 0.6777], ["V", "2a", 0, 0, 0], ["Cl", "4i", 0.1027, 0, 0.5297], ["Cl", "4i", 0.1267, 0, 0.0274], ["Cl", "4i", 0.2608, 0, 0.3111], ["Cl", "4i", 0.4916, 0, 0.777]], "relaxed_in": "r²SCAN+U+rVV10 (U = 1 eV on V)", "starting_structure": "a calculated one from the Alexandria database"}, "ground_state": {"method": "r²SCAN+U+rVV10", "program": "dft", "energy_above_hull_meV_per_atom": 51, "magnetic_order": "ferrimagnetic", "kind_of_order_is_decided_in_this_method": false}, "notes_on_the_results": {"notes": ["Every transition is moved up by 1.44 eV, which makes the least direct gap 3.22 eV, as in HSE06. The band gap in HSE06 is 3.00 eV, and without a phonon or the flip of a spin nothing is absorbed between the two.", "The transition across r²SCAN+U+rVV10's least direct gap, at a point near k = (0.11, 0.16, 0.02), is weak: its Kane energy 2|p|²/m is 0.10 eV, as a mean over polarisations. No transition at that point up to 3.0 eV higher has a mean Kane energy of 1 eV.", "Some polarisation reaches 1 per μm at 3.22 eV, and at 3.37 eV all of them do, a spread of 0.14 eV. The first polarisation lies along b and the last at 3° from c, 90° apart.", "Up to 10 eV, the mean ε₂, smoothed by 0.1 eV, has peaks of 0.82 at 3.3 eV, 0.82 at 4.0 eV and 5.7 at 9.8 eV.", "The mean indices, the absorption, its onsets and the efficiency are from n and k averaged over the three principal polarisations, whose permittivities are the eigenvalues of the complex tensor. The electronic permittivity is the mean of those eigenvalues in the static limit, and so needn't be the mean index squared.", "Sunlight (AM1.5G) offers 1.9 mA/cm² above the band gap of 3.00 eV, of which a film 500 nm thick on a mirror, with no reflection at its front, absorbs 1.0 by direct transitions. With only the radiative loss of a perfect absorber with that gap, a film's efficiency would be 2.4%.", "In a magnet one shift for all transitions is crude, and those within an ion's own shell, which colour many such crystals, are missing. Local fields would lower the index and the absorption most for light polarised perpendicular to its layers. In our tests on four layered semiconductors, that index less the one within the layers was 0.2 to 0.6 too high, so a large birefringence may be half the real one, and a small one many times too small or of the wrong sign. With Np, spin–orbit coupling could lower the edge by anything from almost nothing to about 1.2 eV, and no value from this spectrum is corrected for that. If p, d or f levels of Np form a band edge, spin–orbit coupling mixes them, which can brighten a weak or forbidden transition, though not one that parity forbids, and can shrink the spread between polarisations. r²SCAN+U+rVV10 misplaces the f levels of Np, so the transitions from or to them are unreliable.", "The remaining notes are on the crystal's structure and ground state.", "The magnetic order is undecided, since the lowest states are too close to rank with confidence."]}, "run_times": {"this_property": ["HSE06 single point with band energies, 2 runs (11 atoms, 36 k-points, bands at 8 k-points, spin-polarised): 6.8 to 7.8 min each on 16 vCPUs (Intel Xeon).", "PBEsol+U single point, 3 runs (11 atoms, 10 k-points, spin-polarised): 16 to 74 s each on 4 vCPUs (Intel Xeon), summing to 2.3 min.", "PBEsol+U search for the lowest filling of the orbitals (11 atoms, 10 k-points, spin-polarised, light settings): 2.4 min on 4 vCPUs (Intel Xeon).", "r²SCAN+U+rVV10 single point with independent-particle optics, 2 runs (11 atoms, 160 k-points, spin-polarised): 42 s (1 k-point for the optics, 49 empty bands) and 20 min (80 empty bands, k·p interpolation between the k-points) on 16 vCPUs.", "Together these used 9.8 vCPU-hours."]}}